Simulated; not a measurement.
{"formula": "TlCl", "space_group": "Pm-3m", "property": "the optical frequencies, with the atoms that move in each", "method": {"name": "lattice dynamics at Γ, starting from the crystal as relaxed in MS2", "program": "VASP 6.6.1", "run_in": "MS2", "as_run": ["VASP calculated the vibrations at Γ from displacements in MS2, for the relaxed crystal."], "in_general": "The harmonic frequencies at the zone centre of the primitive cell are calculated in the ground state's own method and magnetic order, for a metal or an insulator. They leave out the longitudinal shift, anharmonicity and the rest of the zone, so they can't show that a crystal is stable. Against 15 or more crystals' measurements, r²SCAN's and HSE06's highest frequency was typically 2 or 3% off, more if soft. Our DFT code gives the force constants, or VASP the forces on displaced atoms, from which our own scripts take them. The scripts impose the crystal's symmetry and the acoustic sum rule, and find the modes."}, "notes": ["VASP calculated the vibrations at Γ from displacements in MS2, for the relaxed crystal."], "structure": {"cell": {"a": 3.812}, "sites": [["Tl", "1a", 0, 0, 0], ["Cl", "1b", 0.5, 0.5, 0.5]], "relaxed_in": "MS2", "starting_structure": "a measured one from the Crystallography Open Database"}, "values": {"lowest_optical_vibration_at_Γ_in_cm⁻¹": 51, "highest_vibration_at_Γ_without_the_longitudinal_shift_in_cm⁻¹": 51}, "notes_on_the_results": {"notes": ["Optical vibrations at Γ in cm⁻¹: 51 (×3). Its kinetic energy is 85% Cl and 15% Tl. In a polar crystal these are the transverse frequencies.", "Each element's frequency in cm⁻¹, if one of its atoms moved in every primitive cell, all in step, with the other atoms held, as a root mean square over sites and directions: Tl 20 and Cl 47. That leaves out the forces between an atom and its own copies, the nearest 3.8 Å away, so an atom that moved alone could be far faster. The root mean square of all the frequencies at Γ, with the three acoustic ones as zero, is 36 cm⁻¹."]}, "run_times": {"this_calculation": ["VASP, MS2 forces in one displaced cell for Γ phonons, 2 runs (2 atoms, 256 k-points): 29 to 34 s each on 16 vCPUs (AMD EPYC)."]}}